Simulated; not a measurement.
{"formula": "GeO2", "space_group": "P4_2/mnm", "property": "orbital make-up of the electronic states", "method": {"name": "r²SCAN, with Löwdin's projections of the states", "program": "our DFT code", "known_error": "In our tests on 61 crystals, our DFT code and VASP agreed within 0.05 eV on a centre and 1 point on a share nine times in ten, but another choice of orbitals often changes a share by 10 to 60% of itself, and typically moves a centre by 0.1 eV, or by 0.3 for an early metal's d and 0.7 for a metal's p."}, "notes": ["Our DFT code projects the states on free atoms' orbitals, made orthogonal by Löwdin's method, and our own script averages over energy, so counts and shares are approximate.", "A shell's centre is the mean energy of the middle 80% of its filled states, over all its element's atoms, and its marks are the means around their 10% and 90% points. Its count includes its share of the bonds, so a formally empty shell has one too.", "What a shell has below the lowest energy that is counted, as in the 2s bands of N, O and F, is left out, so its count can be short.", "Energies are from the valence-band top, and states are counted down to −12 eV, or −17 for Ge 4s. A shell may have gaps between its marks, so its centre is a mean and needn't be a level. Weight in a distant band can pull a mark far out, and the centre too.", "The shares of the highest filled and the lowest empty state are means over any states that are degenerate with them. Those within 0.3 eV can differ, since a flatter band nearby can outweigh that state.", "The rest of the states lies in shells that aren't named, such as most elements' outer s, or in no orbital, as between the atoms.", "The remaining notes are on the crystal's structure and ground state.", "The gap in r²SCAN is typically 20 to 30% too narrow, by our tests."], "structure": {"cell": {"a": 4.411, "c": 2.87}, "sites": [["Ge", "2a", 0, 0, 0], ["O", "4f", 0.306, 0.306, 0]], "relaxed_in": "r²SCAN", "starting_structure": "a measured one from the Crystallography Open Database"}, "values": {"filled_shells": {"Ge 4s": {"electrons_per_atom": 0.6, "centre_eV": -8.55, "lower_mark_eV": -9.9, "upper_mark_eV": -5.5}, "Ge 4p": {"electrons_per_atom": 1.0, "centre_eV": -5.33, "lower_mark_eV": -7.6, "upper_mark_eV": -3.1}, "O 2p": {"electrons_per_atom": 5.0, "centre_eV": -3.41, "lower_mark_eV": -7.6, "upper_mark_eV": -1.1}}, "shares_within_0.3_eV_of_the_valence_band_top_percent": {"O 2p": 99, "Ge 4p": 1, "the rest": 1}, "shares_within_0.3_eV_of_the_conduction_band_bottom_percent": {"Ge 4s": 59, "O 2p": 7, "Ge 4p": 1, "the rest": 34}, "shares_of_the_highest_filled_state_percent": {"O 2p": 100}, "shares_of_the_lowest_empty_state_percent": {"Ge 4s": 62, "O 2p": 3, "the rest": 35}}, "ground_state": {"method": "r²SCAN", "program": "our DFT code", "energy_above_hull_meV_per_atom": 0, "magnetic_order": "none"}, "run_times": {"this_property": ["Our DFT code, r²SCAN single point with density of states (6 atoms, 324 k-points, 3,211-point k-mesh for the density of states): 7 s on 4 vCPUs (AMD EPYC)."]}}